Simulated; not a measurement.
{"material": "amorphous La₀.₇Be₀.₃O₀.₈₂N₀.₃₅ on GaSb", "family": "amorphous insulators on silicon, germanium and other cubic channels", "design": {"channel": "GaSb", "host": "La", "guest": "Be", "share": 0.3, "nitrogen": 0.3}, "what": "one cell of amorphous La₀.₇Be₀.₃O₀.₈₂N₀.₃₅", "formula": "Be14La33N17O38", "method": "Quenched from the melt with the learned potential PET-MAD, which also gave the vibrations, and relaxed with its cell in r²SCAN (our DFT code). The gap with vibrations is from one snapshot, so its difference from the gap at rest is noisy. A gap is at Γ. It passes over one filled level for every 20 anions, and up to as many empty ones that are spread over fewer than ten atoms. The optical permittivity is from r²SCAN in VASP.", "check_against_measurements": {"summary": "This method failed its check, against internal photoemission from one group on 12 channels and photoemission from seven groups on silicon. Between channels, a change in the insulator's conduction edge over the channel's valence edge was 0.68 eV off (root mean square), where 0.5 was allowed and predicting no change gives 0.70. A change of insulator was 0.69 eV off for electrons, against 0.64, and 0.87 for holes, against 0.92. Without silica, both were about twice as far off as predicting no change. Against internal photoemission, the conduction edges of insulators other than silica lay 0.5 eV too low on silicon, on average, and 0.5 eV too high on germanium. Barriers for holes were 0.7 eV too high on average, and Al₂O₃'s and HfO₂'s on silicon 0.9 to 2.3 eV too high. Nine of the alloy channels weren't compared, SiGe among them. The channel's gap, which the barrier for electrons subtracts, is unchecked, as are the density, the permittivity and the bonds.", "properties": {}}, "caveats": ["By our own rule, a cell is partly crystallised if its cations' strongest Bragg peak is over half a perfect crystal's. Glassy ones have 0.15 to 0.4 of it, and some lie between.", "The hybrid's gaps of these glasses can miss those of real films by about 2 eV either way. Silica's is 9.9 eV against a measured 8.9 (Afanas'ev and Stesmans, 2000)."], "quench_ps": 14.4, "partly_crystallised": false, "density_g_cm3": 5.671, "optical_permittivity_zz": 4.913, "gap_ev": {"r2scan": 2.585, "hse06": 3.321, "dielectric_dependent_pbe0": 3.713, "dielectric_dependent_pbe0_with_vibrations": 3.597}, "cations": {"Be": {"anions_around": 3.071, "median_bond_angstrom": 1.614}, "La": {"anions_around": 5.879, "median_bond_angstrom": 2.496}}, "largest_force_left_ev_angstrom": 0.035, "structure_from_learned_potential": {"lattice_angstrom": [[11.733, 0.0, 0.0], [0.0, 11.733, 0.0], [0.0, 0.0, 11.733]], "sites_fractional": [["O", 0.2077, 0.5928, 0.1519], ["O", 0.6773, 0.5792, 0.2411], ["La", 0.2529, 0.9107, 0.5264], ["O", 0.9124, 0.603, 0.738], ["La", 0.741, 0.1702, 0.8235], ["La", 0.0176, 0.5086, 0.1465], ["N", 0.319, 0.949, 0.1595], ["La", 0.4993, 0.2405, 0.3693], ["O", 0.1397, 0.8445, 0.0297], ["N", 0.7495, 0.6299, 0.5075], ["Be", 0.188, 0.9386, 0.1186], ["O", 0.4301, 0.2965, 0.5603], ["La", 0.9367, 0.7886, 0.0313], ["La", 0.7603, 0.5556, 0.8712], ["N", 0.6118, 0.4234, 0.4], ["Be", 0.3388, 0.3581, 0.6337], ["Be", 0.8741, 0.9672, 0.7766], ["La", 0.6446, 0.8695, 0.908], ["N", 0.844, 0.3519, 0.853], ["La", 0.6934, 0.8993, 0.5826], ["La", 0.9585, 0.7158, 0.5613], ["La", 0.5421, 0.6406, 0.0924], ["La", 0.7545, 0.7734, 0.303], ["Be", 0.0205, 0.6172, 0.809], ["O", 0.0729, 0.2837, 0.5874], ["O", 0.8882, 0.6411, 0.2112], ["O", 0.697, 0.7493, 0.7218], ["O", 0.3312, 0.0896, 0.8818], ["N", 0.8665, 0.9401, 0.9068], ["N", 0.8383, 0.043, 0.6741], ["La", 0.6506, 0.3321, 0.0666], ["N", 0.2835, 0.4844, 0.6299], ["N", 0.8497, 0.8704, 0.4531], ["Be", 0.9594, 0.2412, 0.9216], ["N", 0.516, 0.423, 0.1766], ["O", 0.8152, 0.3318, 0.5358], ["O", 0.7448, 0.6777, 0.0302], ["O", 0.2448, 0.0411, 0.6752], ["O", 0.3615, 0.7056, 0.5425], ["N", 0.1125, 0.047, 0.446], ["La", 0.2068, 0.2674, 0.9014], ["La", 0.458, 0.4452, 0.8182], ["Be", 0.1863, 0.5132, 0.7182], ["Be", 0.1663, 0.762, 0.7286], ["N", 0.5775, 0.5583, 0.6764], ["O", 0.8598, 0.1236, 0.2796], ["O", 0.2956, 0.2306, 0.0826], ["La", 0.9972, 0.2051, 0.1639], ["O", 0.0864, 0.856, 0.6878], ["La", 0.4275, 0.1254, 0.6975], ["La", 0.0573, 0.0989, 0.6313], ["O", 0.6222, 0.0644, 0.9522], ["O", 0.2738, 0.7909, 0.7984], ["La", 0.6233, 0.3695, 0.5941], ["La", 0.7416, 0.0418, 0.1296], ["O", 0.4922, 0.7262, 0.9195], ["N", 0.3799, 0.0228, 0.417], ["O", 0.1146, 0.7848, 0.4213], ["La", 0.3229, 0.4083, 0.1619], ["Be", 0.3057, 0.5819, 0.5356], ["O", 0.5363, 0.9309, 0.7306], ["O", 0.8647, 0.8875, 0.1795], ["La", 0.4843, 0.9138, 0.283], ["Be", 0.5999, 0.4676, 0.2723], ["N", 0.033, 0.5994, 0.9466], ["O", 0.5705, 0.1439, 0.1957], ["La", 0.5348, 0.6237, 0.4411], ["O", 0.1131, 0.4333, 0.7983], ["Be", 0.7833, 0.5803, 0.1357], ["La", 0.9458, 0.4054, 0.6709], ["O", 0.5952, 0.4801, 0.9512], ["La", 0.1568, 0.3938, 0.446], ["O", 0.332, 0.2954, 0.7528], ["O", 0.5756, 0.2688, 0.774], ["O", 0.4483, 0.7059, 0.264], ["La", 0.2328, 0.6614, 0.9616], ["La", 0.8228, 0.4847, 0.3928], ["O", 0.995, 0.5235, 0.5011], ["N", 0.026, 0.3524, 0.9997], ["La", 0.4299, 0.0817, 0.0483], ["N", 0.0412, 0.1309, 0.8686], ["La", 0.2438, 0.1083, 0.2989], ["O", 0.5943, 0.818, 0.4265], ["O", 0.033, 0.3681, 0.2853], ["O", 0.634, 0.149, 0.5004], ["O", 0.1325, 0.6367, 0.7342], ["O", 0.098, 0.0272, 0.1666], ["La", 0.4614, 0.7436, 0.7232], ["Be", 0.9338, 0.0639, 0.9374], ["La", 0.2538, 0.7046, 0.3027], ["Be", 0.6876, 0.6411, 0.6349], ["O", 0.3192, 0.4801, 0.9573], ["Be", 0.053, 0.4615, 0.9135], ["La", 0.1803, 0.9663, 0.8576], ["O", 0.2874, 0.547, 0.4059], ["N", 0.8138, 0.4518, 0.0817], ["O", 0.3032, 0.2984, 0.3295], ["La", 0.0009, 0.9295, 0.3318], ["Be", 0.8837, 0.3817, 0.9862], ["O", 0.6149, 0.8733, 0.1233], ["La", 0.8161, 0.1426, 0.4718], ["N", 0.8641, 0.1651, 0.0109]]}, "structure_after_r2scan": {"lattice_angstrom": [[11.885, 0.052, 0.235], [0.052, 11.631, 0.174], [0.235, 0.174, 11.777]], "sites_fractional": [["O", 0.2053, 0.5892, 0.1521], ["O", 0.6752, 0.5792, 0.2424], ["La", 0.2502, 0.9142, 0.5239], ["O", 0.9191, 0.6074, 0.7376], ["La", 0.7412, 0.1777, 0.8235], ["La", 0.0184, 0.5013, 0.1459], ["N", 0.314, 0.9401, 0.17], ["La", 0.498, 0.227, 0.3782], ["O", 0.1414, 0.8402, 0.0365], ["N", 0.752, 0.6206, 0.5036], ["Be", 0.1876, 0.9345, 0.1206], ["O", 0.4319, 0.2947, 0.5662], ["La", 0.9337, 0.7872, 0.0372], ["La", 0.7663, 0.5608, 0.8715], ["N", 0.6196, 0.4109, 0.3974], ["Be", 0.3392, 0.3595, 0.6375], ["Be", 0.871, 0.9703, 0.778], ["La", 0.6452, 0.8725, 0.9051], ["N", 0.8495, 0.3587, 0.8561], ["La", 0.6881, 0.9164, 0.5815], ["La", 0.9589, 0.7167, 0.5594], ["La", 0.5468, 0.6472, 0.0931], ["La", 0.7558, 0.7664, 0.3195], ["Be", 0.0239, 0.6184, 0.8077], ["O", 0.0734, 0.287, 0.582], ["O", 0.8857, 0.6341, 0.2108], ["O", 0.6956, 0.7504, 0.7101], ["O", 0.3255, 0.0844, 0.8883], ["N", 0.8661, 0.9396, 0.9074], ["N", 0.8377, 0.0476, 0.676], ["La", 0.6492, 0.3329, 0.0636], ["N", 0.2805, 0.4837, 0.6238], ["N", 0.8486, 0.8676, 0.4564], ["Be", 0.9589, 0.2419, 0.9195], ["N", 0.5207, 0.424, 0.1777], ["O", 0.8146, 0.3307, 0.5482], ["O", 0.7492, 0.6778, 0.03], ["O", 0.2495, 0.0446, 0.6732], ["O", 0.3552, 0.712, 0.5466], ["N", 0.1076, 0.0492, 0.4458], ["La", 0.2086, 0.2677, 0.9092], ["La", 0.4619, 0.4497, 0.8186], ["Be", 0.1861, 0.5115, 0.717], ["Be", 0.1713, 0.7614, 0.7249], ["N", 0.5676, 0.5664, 0.6636], ["O", 0.8518, 0.1251, 0.2807], ["O", 0.305, 0.2296, 0.0859], ["La", 0.9933, 0.1992, 0.1589], ["O", 0.093, 0.8567, 0.6832], ["La", 0.4291, 0.1267, 0.7033], ["La", 0.0586, 0.1012, 0.6324], ["O", 0.6214, 0.0708, 0.9542], ["O", 0.2732, 0.7893, 0.7968], ["La", 0.622, 0.3728, 0.592], ["La", 0.7377, 0.0394, 0.1288], ["O", 0.4975, 0.7263, 0.9141], ["N", 0.3781, 0.032, 0.4104], ["O", 0.1121, 0.7874, 0.4142], ["La", 0.3278, 0.4087, 0.1656], ["Be", 0.3003, 0.5895, 0.5342], ["O", 0.5368, 0.9393, 0.7334], ["O", 0.8598, 0.8858, 0.1856], ["La", 0.485, 0.9165, 0.2853], ["Be", 0.6046, 0.4623, 0.2719], ["N", 0.0299, 0.5981, 0.9457], ["O", 0.5608, 0.1188, 0.2052], ["La", 0.5212, 0.6215, 0.4378], ["O", 0.1111, 0.4312, 0.7978], ["Be", 0.7823, 0.5778, 0.1398], ["La", 0.9491, 0.4094, 0.6685], ["O", 0.5984, 0.4834, 0.9462], ["La", 0.1645, 0.3988, 0.4422], ["O", 0.3339, 0.3014, 0.7601], ["O", 0.575, 0.2736, 0.779], ["O", 0.4485, 0.708, 0.265], ["La", 0.2282, 0.6569, 0.9582], ["La", 0.8211, 0.4825, 0.3922], ["O", 0.9976, 0.5234, 0.4937], ["N", 0.0226, 0.3495, 0.0002], ["La", 0.4295, 0.0716, 0.0481], ["N", 0.0419, 0.1313, 0.8688], ["La", 0.241, 0.1131, 0.2945], ["O", 0.5899, 0.8161, 0.4334], ["O", 0.0635, 0.3525, 0.2723], ["O", 0.6372, 0.133, 0.5131], ["O", 0.136, 0.6363, 0.7332], ["O", 0.0985, 0.0268, 0.1625], ["La", 0.464, 0.7493, 0.7201], ["Be", 0.9317, 0.0641, 0.9351], ["La", 0.2513, 0.7148, 0.2886], ["Be", 0.6825, 0.6441, 0.6262], ["O", 0.3196, 0.477, 0.959], ["Be", 0.0476, 0.4592, 0.9112], ["La", 0.1776, 0.9653, 0.8559], ["O", 0.2929, 0.5591, 0.4046], ["N", 0.8106, 0.4469, 0.0873], ["O", 0.3128, 0.296, 0.3339], ["La", 0.9972, 0.9351, 0.3338], ["Be", 0.8823, 0.3803, 0.9905], ["O", 0.6058, 0.8698, 0.1085], ["La", 0.8198, 0.1495, 0.4743], ["N", 0.8606, 0.1641, 0.0091]]}, "run_times": ["r²SCAN and HSE06 on the channel's crystal in our DFT code (8 atoms): 64 s on 16 vCPUs (AMD EPYC).", "melt, quench and vibrations of the glass with PET-MAD, 6 runs (102 atoms): 1,011 to 2,398 s each on 4 vCPUs (AMD EPYC, Intel Xeon).", "r²SCAN relaxation of the glass in our DFT code, 6 runs (102 atoms): 305 to 897 s each on 16 vCPUs (Intel Xeon).", "levels of the glass in our DFT code, once with HSE06 and twice with dielectric-dependent PBE0, 6 runs (102 atoms): 375 to 579 s each on 16 vCPUs (Intel Xeon).", "melt and quench of the insulator on the channel with PET-MAD, 10 runs (257 atoms): 570 to 1,571 s each on 16 vCPUs (AMD EPYC).", "r²SCAN relaxation of the stack in our DFT code, 10 runs (257 atoms): 537 to 1,566 s each on 16 vCPUs (AMD EPYC, Intel Xeon)."]}